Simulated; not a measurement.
{"formula": "Ti2Ir2Sn", "space_group": "P4/mbm", "property": "plasma frequency and Fermi velocity", "method": {"name": "r²SCAN", "program": "The DFT code and BoltzTraP2 26.3.1", "known_error": "In our tests on 28 metals, its plasma frequencies missed the measured ones by 13% in the median and were mostly too high, most of all in the magnets Fe and FeSn, at 1.7 and 2.6 times the measured."}, "notes": ["BoltzTraP2 interpolated the bands from 825 irreducible k-points. The sums over the Fermi surface are at 300 K, without spin–orbit coupling. The plasma frequency is Drude's, unscreened. All electrons are taken to have one mean free path λ, which isn't calculated. Correlations that make electrons heavier are left out."], "structure": {"cell": {"a": 7.463, "c": 2.976}, "sites": [["Ti", "4g", 0.1596, 0.6596, 0], ["Ir", "4h", 0.3673, 0.8673, 0.5], ["Sn", "2b", 0, 0, 0.5]], "relaxed_in": "r²SCAN", "starting_structure": "a calculated one from the Open Quantum Materials Database"}, "values": {"plasma_frequency_eV": 2.44, "rms_fermi_velocity_1e5_m_per_s": 4.72, "resistivity_times_mean_free_path_1e-16_ohm_m2": 41.8, "lowest_plasma_frequency_eV": 2.28, "highest_plasma_frequency_eV": 2.51, "resistivity_times_mean_free_path_along_best_axis_1e-16_ohm_m2": 41.2, "resistivity_times_mean_free_path_along_worst_axis_1e-16_ohm_m2": 43.1}, "ground_state": {"method": "r²SCAN", "program": "dft", "energy_above_hull_meV_per_atom": 62, "magnetic_order": "none"}, "notes_on_the_results": {"notes": ["The plasma frequency is 2.51 eV in the ab plane and 2.28 along c, with a root mean square of 2.44. On their own k-mesh, these sums have 0.17 states per eV and atom at the Fermi level.", "The resistivity times λ is 41.2 × 10⁻¹⁶ Ω m² in the ab plane and 43.1 along c, with a harmonic mean of 41.8."]}, "run_times": {"this_property": ["r²SCAN single point with band energies (10 atoms, 256 k-points, bands at 60 k-points): 16 s on 4 vCPUs (AMD EPYC).", "r²SCAN single point with band energies, 6 runs (10 atoms, 256 k-points): from 9 s (bands at 140 k-points) to 21 s (bands at 825 k-points) on 16 vCPUs (AMD EPYC), summing to 81 s.", "BoltzTraP2, band interpolation and Boltzmann transport, 4 runs (10 atoms, 6 bands): from 3 s (324 irreducible k-points) to 6 s (825 irreducible k-points) on 4 vCPUs (AMD EPYC), summing to 17 s.", "Together these used 24 vCPU-minutes."]}}